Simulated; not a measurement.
{"formula": "La5Ti4O15", "space_group": "P-3c1", "property": "surface energy and work function", "of": {"face": "(1 0 -1 0)", "terminations": ["2 O, with LaTi2O at 0.62 Å beneath it as cut", "O, with O at 0.10 Å and La2TiO2 at 0.66 Å beneath it as cut"]}, "method": {"name": "r²SCAN on a slab", "program": "dft"}, "notes": ["The cut breaks 26.0 La–O (2.51 to 3.04 Å) and 9.8 Ti–O (1.88 to 2.05 Å) bonds per nm², for the two new faces together.", "The slab's two sides differ, so its energy and stress are their means, and any pair of numbers is in the order of the terminations.", "The slab is bare and stoichiometric. A learned potential (PET-OMat) chose its cut and starting positions, from which r²SCAN relaxed it, with its middle held.", "The remaining notes are on the crystal's structure and ground state.", "A real form can lie above another if it is made at high pressure or temperature. DFT can also misrank two forms, as r²SCAN puts rutile above anatase, and hcp Co above bcc.", "Without a U, r²SCAN can turn an insulating oxide or halide with moments into a metal.", "r²SCAN can give a metal moments that are too large, or that the real one lacks, and can choose the wrong order."], "caution": "Some of these results are doubtful; see the notes after them.", "values": {"mean_surface_energy_J_per_m2": null, "work_function_eV": null}, "structure": {"cell": {"a": 5.526, "c": 22.25}, "sites": [["La", "2b", 0, 0, 0], ["La", "4d", "1/3", "2/3", 0.1087], ["La", "4d", "1/3", "2/3", 0.2865], ["Ti", "4c", 0, 0, 0.1581], ["Ti", "4d", "1/3", "2/3", 0.4489], ["O", "6e", 0.5, 0, 0], ["O", "12g", 0.1271, 0.3446, 0.1968], ["O", "12g", 0.1303, 0.3276, 0.9003]], "relaxed_in": "r²SCAN", "starting_structure": "a measured one from the Crystallography Open Database", "slab": {"atoms": 144, "thickness_A": 14.4, "surface_cell": {"a": 5.53, "b": 22.25, "gamma": 90.0}}}, "ground_state": {"method": "r²SCAN", "program": "dft", "energy_above_hull_meV_per_atom": 36, "magnetic_order": "ferromagnetic", "kind_of_order_is_decided_in_this_method": false}, "notes_on_the_results": {"notes": ["More than 3.5 Å below the face, neighbouring atoms move 0.5 Å against each other as the slab relaxes, so it may no longer be a piece of this crystal. So its figures are unreliable, and none is given as a value.", "In r²SCAN+U (U = 1.4 eV on Ti) the crystal has a gap of 0.24 eV. Here it's relaxed and cut without the U, which our slabs keep only for closed shells, or for magnets with a clear gap. The slab's d or f electrons may still have settled in other orbitals than the crystal's, which isn't checked directly.", "The remaining notes are on the crystal's structure and ground state.", "Another structure of this formula, one built by analogy with a form of BaLa₄Ti₄O₁₅, in space group P-3c1 too but with its atoms arranged differently, lies 32 meV per atom below the crystal.", "The magnetic order is undecided, since the lowest states are too close to rank with confidence.", "The Ti ions lie on a symmetry axis and, by a rough count from the net moment, may have their d level partly filled, and no run started from a Jahn–Teller distortion that alternates from ion to ion. So r²SCAN could have missed a gap that needs such a distortion, or an order of the orbitals or charges.", "The ground state's Fermi level lies about 0.3 eV above a gap of about 3.1 eV, with 2 electrons between them for every 48 atoms. A functional without exact exchange, or a high symmetry, can spread out a carrier that the real crystal traps."], "on_the_method": {"known_error": "None applies, since it gives no value."}}, "run_times": {"this_property": ["The learned potential PET-OMat, first guess at the structure, which DFT may not use (48 atoms): 8 s on 4 vCPUs (AMD EPYC).", "The learned potential PET-OMat, screening and relaxations of candidate slabs, 6 runs: from 8 s (at most 96 atoms) to 17 min (at most 174 atoms, 8 faces) on 16 vCPUs (AMD EPYC), summing to 30 min.", "r²SCAN relaxation in a fixed cell (48 atoms, 49 k-points, spin-polarised, cell with vacuum, 8 steps): 77 s on 16 vCPUs (AMD EPYC).", "r²SCAN relaxation in a fixed cell, 3 runs (144 atoms, 14 k-points, spin-polarised, cell with vacuum): from 6.8 min (7 steps) to 14 min (8 steps) on 32 vCPUs (AMD EPYC), summing to 31 min.", "r²SCAN single point, 4 runs (48 atoms, spin-polarised): from 47 s (100 k-points, cell with vacuum) to 5.4 min (420 k-points) on 16 vCPUs (AMD EPYC), summing to 12 min.", "r²SCAN single point, 3 runs (144 atoms, 30 k-points, spin-polarised, cell with vacuum): 5.5 to 14 min each on 32 vCPUs (AMD EPYC), summing to 26 min.", "Together these used 42 vCPU-hours.", "These runs were for 4 cuts of its faces together."]}}